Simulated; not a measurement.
{"material": "amorphous SiO₂/largely crystalline HfO₂ with an oxide layer of 75% Zr and 25% Ti", "family": "dipole layers between amorphous silica and largely crystalline hafnia", "design": {"dopant": "Zr", "codopant": "Ti", "share": 25}, "added_cations_1e14_per_cm2": {"Ti": 1.81, "Zr": 5.44}, "method": "Learned potentials made this structure. NEP89 quenched the two films, and PET-MAD relaxed them, and then, with every mass set to 25 u, melted the middle of the stack at 5000 K, held it at 3200 K for 4.5 ps, cooled it to 1400 K in 9 ps and then to 100 K, and relaxed it. r²SCAN at 500 eV (PAW, Γ point, dipole correction) then relaxed it for up to 12 steps, towards 0.12 eV/Å. Atoms tagged 0 stayed where the potentials put them, and those tagged 2 moved as one body. The undoped stacks' and crystalline oxides' values were calculated beforehand in the DFT code, with the same PAW files. A threshold shift is the vacuum step of a blank, which is the same stack with a layer of HfO₂, less this stack's.", "check_against_measurements": "This method missed its check: for six elements, differences between mean shifts were 0.32 V off, where 0.25 was allowed and predicting no change gives 0.44. That supports a large change's direction, and not its size. The other quantities are unchecked. Measured with Ti alone, in other stacks: about +0.25 V for 1 nm of its oxide (Maeng et al., Applied Physics Letters 96, 082905, 2010). No measured shift was compared for Zr.", "limits": "There is no silicon channel, gate metal or fixed charge, and the layer was put at the interface by hand. The potentials have no explicit long-range electrostatics. PET-MAD's energies favour large dipoles more than r²SCAN's do, so it probably exaggerates differences between layers. The slab's free faces can set its gap. The melt's height is fixed by an assumed volume for each oxide, which the added thickness mostly repeats.", "note": "This is one small glass. Its step scatters from glass to glass by 0.6 to 1.2 V, depending on the layer, so only the mean of many is a prediction. A state's shares are as the DFT code divides it among the atoms, and another division would give other shares.", "zero_of_the_shifts": "The blank only adds HfO₂ to HfO₂, which should shift nothing, yet its vacuum step lies 0.26 ± 0.05 V from that of the stack with no layer, for an unknown cause. So the zero of these shifts is unsure by about that much, and those from the blank were mostly more negative than the measured ones. This layer's mean shift is negative from the blank and positive from the stack with no layer, so the calculation doesn't show which way it moves a threshold.", "threshold_shift_of_all_cells_V": {"mean": -0.047, "standard_error": 0.061, "cells": 127, "mean_from_the_stack_with_no_layer": 0.218}, "r2SCAN": {"vacuum_step_hafnia_less_silica_eV": -1.263, "slab_gap_eV": 3.332, "highest_filled_state_shares": {"O": 0.95, "Si": 0.01, "Hf": 0.02, "Zr": 0.02, "Ti": 0.0}, "lowest_empty_state_shares": {"O": 0.2, "Si": 0.0, "Hf": 0.04, "Zr": 0.01, "Ti": 0.75}, "threshold_shift_V": -0.088, "largest_force_left_eV_per_angstrom": 0.084, "dopants": {"Ti": {"effective_coordination_number": 4.41, "oxygen_bond_angstrom": 1.873, "share_of_its_oxygens_on_Si": 0.2, "share_of_its_oxygens_on_Hf": 0.6}, "Zr": {"effective_coordination_number": 5.08, "oxygen_bond_angstrom": 2.068, "share_of_its_oxygens_on_Si": 0.38, "share_of_its_oxygens_on_Hf": 0.58}}, "Si_O_Si_bridges": 39, "oxygens_on_one_Si": 17, "O_O_bonds": 0}, "structure_from_the_learned_potentials": {"cell_angstrom": [10.5, 10.5, 29.0], "elements": "O O O O Si O O Si O Si O Si O O O O O Si Si O O Si Si Si O Si O O O Si O O O Si Si O O O Si O Si O O Si O Si O O Si O O O O O Si O O O O O O Si O Si Si O O O Si O O Si O O Hf O O O O O Hf O Hf Hf O O O Hf Hf O Hf Hf O O Hf Hf O O O O O O O O O Hf O O Hf Hf O O O O O O O Hf O O O Hf Hf Hf O Hf Hf O O O Hf O O O Hf O O O Hf O Hf O Hf O Zr Zr O O Zr O O O Zr O O O O Zr O O O Zr Ti Ti O O O O", "tags": "111010101100111010101010011111110101000001110000000000011001110011110001112212122212112122222111111122121221212212112121112111222212211221112122111111111111111111111111", "positions_angstrom": [[3.875, 4.904, 11.717], [4.552, 6.943, 10.246], [1.538, 2.528, 13.17], [5.884, 2.443, 5.577], [9.929, 9.981, 13.456], [0.564, 1.267, 5.492], [6.672, 3.7, 15.025], [8.22, 1.629, 8.377], [8.413, 5.884, 9.442], [4.418, 5.31, 10.249], [4.979, 0.571, 7.343], [3.121, 4.092, 7.76], [6.874, 6.455, 11.547], [2.943, 8.814, 9.438], [9.887, 8.832, 14.642], [8.508, 2.124, 5.338], [8.237, 8.369, 9.815], [9.2, 8.319, 5.954], [1.436, 8.284, 9.081], [8.0, 7.351, 5.348], [5.43, 0.784, 9.955], [5.835, 0.018, 8.596], [7.296, 5.331, 10.487], [1.862, 1.843, 8.854], [3.276, 1.653, 5.708], [4.286, 7.999, 9.052], [8.582, 1.93, 9.944], [3.332, 4.856, 9.154], [2.181, 6.959, 12.009], [3.198, 5.96, 12.793], [10.062, 7.354, 11.543], [0.28, 9.193, 9.782], [7.012, 6.582, 7.625], [0.857, 6.428, 11.198], [3.934, 6.487, 6.247], [2.864, 1.106, 14.918], [9.583, 1.3, 7.574], [5.411, 6.386, 5.553], [4.66, 1.943, 6.527], [0.157, 7.94, 5.305], [6.974, 6.236, 6.024], [9.262, 9.713, 11.976], [2.238, 5.211, 13.879], [8.273, 2.583, 11.413], [1.915, 0.639, 7.763], [9.534, 1.0, 5.97], [1.792, 3.168, 7.892], [2.84, 7.321, 5.388], [8.152, 7.243, 8.586], [7.395, 0.229, 8.189], [2.162, 9.77, 5.502], [4.149, 7.168, 7.689], [7.429, 4.682, 5.706], [3.195, 5.057, 6.472], [1.643, 8.293, 5.885], [5.684, 1.185, 14.123], [1.193, 6.763, 9.625], [9.048, 9.944, 5.703], [7.467, 2.858, 7.619], [8.022, 4.132, 11.201], [6.994, 1.843, 12.1], [2.141, 1.079, 13.426], [4.41, 3.12, 7.616], [1.981, 0.748, 6.117], [3.744, 1.752, 18.779], [8.872, 0.48, 14.223], [5.564, 8.943, 8.804], [7.658, 1.417, 16.261], [7.337, 3.072, 6.011], [9.196, 7.953, 7.557], [1.437, 8.235, 7.482], [9.552, 8.681, 10.752], [8.01, 8.67, 16.644], [0.517, 8.525, 20.057], [2.3, 0.388, 23.267], [0.547, 6.787, 23.691], [9.555, 5.533, 14.126], [2.303, 9.635, 21.683], [5.58, 8.769, 17.904], [5.801, 9.642, 21.679], [9.299, 0.39, 23.265], [5.8, 7.116, 21.88], [9.409, 10.133, 19.588], [5.8, 0.392, 23.263], [7.5, 3.263, 20.014], [7.294, 0.64, 19.312], [5.8, 1.866, 21.873], [7.679, 2.306, 18.182], [7.551, 8.229, 22.163], [7.551, 4.347, 23.636], [5.8, 5.642, 23.268], [0.552, 2.975, 22.165], [4.051, 4.346, 23.64], [0.539, 0.542, 20.124], [4.131, 7.389, 18.292], [2.121, 9.984, 19.632], [5.957, 6.323, 18.179], [7.619, 5.792, 20.023], [9.14, 6.661, 18.201], [0.691, 3.703, 15.6], [0.55, 4.345, 23.636], [9.301, 7.11, 21.87], [0.317, 1.034, 16.067], [7.553, 6.789, 23.69], [7.604, 8.583, 19.762], [7.551, 2.979, 22.162], [2.3, 7.108, 21.877], [0.526, 3.417, 20.018], [4.049, 8.227, 22.167], [9.381, 4.892, 19.564], [7.55, 9.597, 23.638], [0.549, 9.594, 23.634], [9.248, 3.681, 17.939], [2.3, 1.858, 21.875], [4.742, 1.642, 17.509], [4.148, 8.446, 20.099], [4.048, 6.788, 23.695], [5.991, 4.83, 19.628], [9.301, 1.861, 21.875], [2.385, 8.516, 18.152], [3.914, 3.05, 19.801], [2.221, 4.537, 19.605], [4.05, 2.978, 22.165], [5.741, 5.054, 16.304], [10.113, 9.315, 17.84], [0.529, 7.522, 18.14], [2.3, 5.638, 23.268], [5.8, 4.394, 21.681], [4.049, 1.538, 23.691], [4.051, 9.596, 23.64], [4.468, 1.948, 15.542], [7.549, 1.539, 23.688], [9.298, 9.638, 21.68], [9.407, 1.171, 18.136], [5.849, 9.768, 19.584], [9.301, 4.388, 21.679], [0.55, 1.536, 23.694], [4.086, 0.455, 19.719], [9.19, 10.443, 16.277], [0.752, 5.906, 19.423], [9.3, 5.641, 23.262], [3.949, 6.201, 16.595], [0.551, 8.224, 22.162], [2.302, 4.387, 21.684], [7.508, 2.107, 14.244], [5.257, 0.602, 11.962], [3.384, 0.728, 12.437], [2.226, 1.323, 18.338], [0.297, 4.033, 13.396], [1.791, 1.781, 10.355], [3.931, 5.716, 19.531], [5.666, 9.225, 12.096], [2.234, 5.057, 15.944], [2.139, 3.909, 17.713], [4.463, 6.745, 13.445], [7.232, 7.729, 13.879], [9.209, 2.679, 12.774], [8.738, 7.07, 14.942], [1.051, 6.561, 16.502], [0.949, 10.472, 13.287], [7.372, 6.234, 16.205], [0.53, 2.492, 17.331], [5.97, 7.541, 12.668], [7.5, 7.488, 17.909], [4.079, 3.856, 15.58], [6.207, 3.823, 17.823], [0.572, 4.914, 11.607], [5.89, 4.753, 9.867]]}, "structure_after_r2SCAN": {"cell_angstrom": [10.5, 10.5, 29.0], "elements": "O O O O Si O O Si O Si O Si O O O O O Si Si O O Si Si Si O Si O O O Si O O O Si Si O O O Si O Si O O Si O Si O O Si O O O O O Si O O O O O O Si O Si Si O O O Si O O Si O O Hf O O O O O Hf O Hf Hf O O O Hf Hf O Hf Hf O O Hf Hf O O O O O O O O O Hf O O Hf Hf O O O O O O O Hf O O O Hf Hf Hf O Hf Hf O O O Hf O O O Hf O O O Hf O Hf O Hf O Zr Zr O O Zr O O O Zr O O O O Zr O O O Zr Ti Ti O O O O", "tags": "111010101100111010101010011111110101000001110000000000011001110011110001112212122212112122222111111122121221212212112121112111222212211221112122111111111111111111111111", "positions_angstrom": [[3.99, 4.83, 11.678], [4.636, 6.894, 10.223], [1.631, 2.275, 13.198], [5.884, 2.443, 5.577], [10.149, 9.751, 13.418], [0.564, 1.267, 5.492], [6.945, 3.377, 14.997], [8.22, 1.629, 8.377], [8.452, 5.851, 9.398], [4.503, 5.262, 10.21], [4.979, 0.571, 7.343], [3.121, 4.092, 7.76], [6.92, 6.345, 11.519], [2.965, 8.75, 9.468], [10.073, 8.569, 14.564], [8.508, 2.124, 5.338], [8.246, 8.323, 9.841], [9.2, 8.319, 5.954], [1.477, 8.203, 9.08], [8.0, 7.351, 5.348], [5.468, 0.806, 9.944], [5.835, 0.018, 8.596], [7.361, 5.247, 10.441], [1.862, 1.843, 8.854], [3.276, 1.653, 5.708], [4.32, 7.971, 9.062], [8.638, 1.898, 9.925], [3.371, 4.844, 9.15], [2.201, 6.808, 12.013], [3.277, 5.844, 12.762], [10.088, 7.179, 11.484], [0.306, 9.08, 9.781], [7.012, 6.582, 7.625], [0.909, 6.274, 11.158], [3.934, 6.487, 6.247], [3.05, 0.812, 14.886], [9.583, 1.3, 7.574], [5.411, 6.386, 5.553], [4.66, 1.943, 6.527], [0.157, 7.94, 5.305], [6.974, 6.236, 6.024], [9.38, 9.558, 11.987], [2.408, 4.979, 13.837], [8.362, 2.52, 11.405], [1.915, 0.639, 7.763], [9.534, 1.0, 5.97], [1.792, 3.168, 7.892], [2.84, 7.321, 5.388], [8.152, 7.243, 8.586], [7.395, 0.229, 8.189], [2.162, 9.77, 5.502], [4.149, 7.168, 7.689], [7.429, 4.682, 5.706], [3.195, 5.057, 6.472], [1.643, 8.293, 5.885], [5.891, 0.87, 14.084], [1.257, 6.666, 9.596], [9.048, 9.944, 5.703], [7.467, 2.858, 7.619], [8.082, 4.063, 11.193], [7.115, 1.728, 12.091], [2.3, 0.85, 13.409], [4.41, 3.12, 7.616], [1.981, 0.748, 6.117], [3.977, 1.291, 18.752], [9.184, 0.292, 14.221], [5.575, 8.943, 8.808], [7.857, 1.022, 16.222], [7.337, 3.072, 6.011], [9.196, 7.953, 7.557], [1.437, 8.235, 7.482], [9.598, 8.544, 10.744], [8.285, 8.293, 16.572], [0.748, 8.076, 19.998], [2.546, -0.114, 23.198], [0.793, 6.284, 23.623], [9.732, 5.332, 14.098], [2.549, 9.132, 21.614], [5.835, 8.33, 17.824], [6.046, 9.14, 21.611], [9.545, -0.113, 23.196], [6.046, 6.613, 21.812], [9.628, 9.694, 19.534], [6.046, -0.111, 23.195], [7.7, 2.776, 19.965], [7.542, 0.168, 19.247], [6.046, 1.363, 21.805], [7.899, 1.87, 18.14], [7.797, 7.726, 22.094], [7.796, 3.844, 23.568], [6.046, 5.139, 23.2], [0.797, 2.472, 22.096], [4.297, 3.843, 23.571], [0.748, 0.094, 20.103], [4.374, 6.961, 18.219], [2.326, 9.558, 19.587], [6.225, 5.896, 18.154], [7.883, 5.31, 20.005], [9.368, 6.24, 18.147], [0.88, 3.402, 15.581], [0.796, 3.842, 23.568], [9.546, 6.608, 21.802], [0.58, 0.67, 16.056], [7.799, 6.286, 23.622], [7.839, 8.115, 19.691], [7.797, 2.476, 22.094], [2.546, 6.605, 21.808], [0.771, 2.963, 19.916], [4.295, 7.724, 22.098], [9.644, 4.459, 19.514], [7.796, 9.094, 23.57], [0.794, 9.092, 23.565], [9.462, 3.271, 17.892], [2.546, 1.355, 21.807], [4.98, 1.209, 17.483], [4.459, 7.942, 20.038], [4.294, 6.285, 23.626], [6.245, 4.385, 19.588], [9.547, 1.358, 21.807], [2.633, 8.082, 18.144], [4.156, 2.582, 19.769], [2.477, 4.094, 19.548], [4.295, 2.475, 22.096], [5.991, 4.666, 16.284], [10.379, 8.919, 17.785], [0.762, 7.101, 18.092], [2.546, 5.135, 23.2], [6.045, 3.891, 21.613], [4.295, 1.035, 23.622], [4.297, 9.093, 23.572], [4.688, 1.555, 15.526], [7.795, 1.036, 23.62], [9.544, 9.136, 21.612], [9.644, 0.769, 18.101], [6.088, 9.301, 19.525], [9.547, 3.885, 21.61], [0.796, 1.033, 23.626], [4.322, -0.02, 19.671], [9.442, 10.095, 16.248], [1.007, 5.466, 19.36], [9.546, 5.138, 23.194], [4.225, 5.8, 16.516], [0.797, 7.721, 22.094], [2.548, 3.884, 21.615], [7.726, 1.794, 14.202], [5.393, 0.479, 11.926], [3.527, 0.596, 12.381], [2.453, 0.894, 18.324], [0.462, 3.846, 13.367], [1.804, 1.755, 10.356], [4.171, 5.256, 19.436], [5.788, 9.096, 11.967], [2.497, 4.65, 15.892], [2.421, 3.472, 17.651], [4.501, 6.7, 13.395], [7.311, 7.606, 13.841], [9.323, 2.55, 12.736], [8.83, 6.868, 14.834], [1.398, 6.172, 16.496], [1.18, 10.177, 13.221], [7.546, 5.929, 16.108], [0.762, 2.131, 17.306], [6.034, 7.443, 12.632], [7.736, 7.084, 17.835], [4.343, 3.464, 15.512], [6.451, 3.399, 17.773], [0.66, 4.749, 11.562], [5.96, 4.681, 9.8]]}, "run_times": ["melt and quench of 2 cells with the learned potential PET-MAD, 64 runs (168 atoms): 2,771 to 4,837 s each on 4 vCPUs (AMD EPYC, Intel Xeon).", "r²SCAN relaxation, 128 runs (168 atoms): 106 to 725 s each on 16 vCPUs (AMD EPYC, Intel Xeon).", "HSE06 single point, 4 runs (168 atoms): 511 to 561 s each on 16 vCPUs (AMD EPYC)."]}